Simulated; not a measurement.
{"material": "amorphous Si₈₈Y₁₂ oxide", "family": "silicate glasses and oxynitrides", "design": {"base": "Si", "second": "Y", "second_percent": 12, "third": null, "third_percent": 0, "fourth": null, "fourth_percent": 0, "nitrogen": 0}, "nominal_atomic_percent": {"O": 65.99, "Si": 29.93, "Y": 4.08}, "method": "One cell of this glass, which learned potentials quenched from the melt and DFT then relaxed. One cell's values scatter about the glass's. Springs kept the hot anions from pairing. So fast a quench leaves more disorder than a real glass has, and the composition may really crystallise or unmix. VASP then calculated the cells in r²SCAN+rVV10 at one k-point, without spin. A cell counts as relaxed if no force is over 0.15 eV/Å. A learned potential proposes how the ions follow a strain or a field, and directions in which it slides are pinned. That can leave one cell's modulus a fifth too high. The moduli are Voigt's averages, an upper bound. Neighbours are counted within 1.32 times the cation's usual distance to its three nearest anions, and their means are over the cations. The mean bond length averages each kind of bond's median. The formation energy is from the elements' crystals and molecules, whose runs had their own cutoff and k-meshes, with no correction. The electrons' responses are plain r²SCAN's. The spectrum is of independent electrons on a finer mesh, with the empty bands raised by HSE06's shift. Tauc's line is fitted where α is 30,000 to 200,000 per cm, and no gap is given where it ends well below the cells' lowest transitions. The index is at 633 nm, from ε∞ in a finite field, with that spectrum's dispersion.", "check_against_measurements": {"summary": "Against measurements on dense films and bulk glasses of oxides and oxynitrides, this method's mean error, and its root-mean-square error in a change, were: density 1% low and 5% (45 cases); Young's modulus 18% low and 21% (29 cases); index 1% high and 3% (34 cases); dielectric constant κ 3% low and 37% (76 cases); Tauc gap 13% low and 23% (31 cases, and 1 with no value). Over amorphous materials of all sorts, they were 1% high and 2% for 50 bond lengths, and 1% high and 13% for 53 coordination numbers. No formation energy or thermal conductivity was compared.", "properties": {"density": {"bar": "met", "least_change_taken_as_resolved": "12%"}, "Young's modulus": {"bar": "missed, with an error in a change of 21% (23% among films), against a bar of 11% and 64% for predicting no change", "least_change_taken_as_resolved": "26%"}, "refractive index": {"bar": "missed, with an error in a change of 4.1% among films, against a bar of 3.5% and 19% for predicting no change", "least_change_taken_as_resolved": "7%"}, "dielectric constant κ": {"bar": "missed, with an error in a change of 37% (45% among films), against a bar of 15% and 90% for predicting no change", "least_change_taken_as_resolved": "57%"}, "Tauc gap": {"bar": "missed, with an error in a change of 23%, against a bar of 9% and 39% for predicting no change", "least_change_taken_as_resolved": "26%"}, "mean bond length": {"bar": "missed, with an error in a change of 2.7% among films, against a bar of 2% and 22% for predicting no change", "least_change_taken_as_resolved": "4%"}, "mean coordination number": {"bar": "missed, with an error in a change of 13% (15% among films), against a bar of 10% and 69% for predicting no change", "least_change_taken_as_resolved": "17%"}}}, "atoms_in_the_cell": {"O": 66, "Si": 30, "Y": 4}, "density_g_per_cm3": 2.419, "youngs_modulus_gpa": 52.189, "mean_coordination": 4.206, "mean_bond_length_angstrom": 1.726, "formation_energy_ev_per_atom": -3.032, "bulk_modulus_gpa": 24.548, "shear_modulus_gpa": 22.777, "failures": [], "structure_from_the_learned_potential": {"cubic_cell_side_angstrom": 11.616, "positions_angstrom": {"O": [[9.11, 6.126, 1.658], [3.522, 9.285, 5.544], [1.977, 10.889, 7.126], [0.632, 0.264, 9.165], [7.39, 2.584, 8.344], [1.937, 5.408, 1.679], [11.347, 3.051, 4.88], [7.267, 10.953, 1.858], [2.924, 3.777, 6.019], [6.705, 6.958, 2.181], [8.73, 6.819, 4.038], [1.859, 7.627, 3.142], [0.875, 8.038, 11.335], [6.918, 1.848, 1.125], [7.612, 4.245, 3.834], [1.259, 1.322, 0.036], [8.667, 8.713, 2.222], [11.415, 10.307, 4.569], [0.072, 1.239, 6.776], [3.061, 8.494, 7.933], [1.933, 9.654, 1.543], [4.99, 0.772, 2.367], [1.042, 5.68, 6.821], [10.667, 4.883, 10.79], [11.187, 3.723, 7.423], [5.793, 6.362, 11.316], [4.844, 3.808, 4.165], [9.182, 3.244, 1.463], [2.247, 2.78, 3.704], [7.901, 7.267, 6.424], [9.214, 2.63, 6.401], [10.123, 5.7, 5.873], [6.609, 3.235, 6.016], [4.099, 1.499, 4.949], [0.125, 10.535, 11.396], [9.686, 0.707, 4.724], [5.938, 8.309, 4.829], [4.186, 6.377, 9.078], [6.054, 5.734, 5.397], [7.52, 0.741, 6.274], [5.205, 10.827, 4.407], [3.551, 5.104, 11.156], [7.917, 3.095, 10.785], [3.322, 7.493, 0.938], [8.08, 10.391, 4.289], [1.082, 8.642, 6.164], [0.004, 3.391, 2.38], [9.897, 10.996, 2.502], [9.428, 7.087, 10.551], [11.354, 6.112, 2.813], [3.454, 6.316, 6.478], [1.887, 5.426, 4.39], [10.139, 8.348, 5.741], [6.846, 4.463, 1.118], [2.818, 11.524, 3.197], [5.813, 4.339, 9.638], [8.394, 4.969, 9.118], [11.045, 10.394, 7.2], [10.609, 6.112, 8.412], [2.677, 10.369, 10.97], [10.457, 1.254, 10.845], [0.285, 0.975, 3.33], [4.139, 8.931, 2.98], [5.518, 7.613, 7.277], [7.27, 1.196, 3.698], [4.597, 5.478, 1.893]], "Si": [[6.633, 0.787, 2.264], [2.33, 5.304, 5.94], [8.267, 7.173, 2.505], [4.025, 7.202, 7.718], [11.304, 9.419, 5.919], [8.088, 0.331, 4.817], [11.134, 5.311, 7.145], [6.039, 5.831, 1.235], [4.709, 9.286, 4.459], [1.415, 9.518, 11.51], [6.323, 4.253, 4.772], [10.831, 2.545, 6.375], [0.643, 2.546, 3.576], [10.766, 11.543, 3.77], [2.428, 9.369, 6.717], [0.192, 0.411, 10.737], [2.836, 8.445, 2.168], [7.346, 3.776, 9.448], [7.667, 2.308, 6.78], [3.538, 3.003, 4.713], [9.699, 5.759, 9.727], [4.197, 0.346, 3.815], [0.537, 11.528, 7.615], [8.466, 10.233, 2.686], [9.234, 7.054, 5.564], [3.324, 5.859, 0.968], [1.308, 6.108, 3.053], [4.873, 5.528, 10.249], [6.346, 7.204, 5.961], [7.735, 3.184, 0.762]], "Y": [[9.684, 4.563, 3.237], [11.054, 2.981, 0.253], [10.887, 6.811, 0.455], [2.841, 0.124, 1.045]]}}, "structure_relaxed_by_dft": {"cubic_cell_side_angstrom": 11.566, "positions_angstrom": {"O": [[9.037, 6.031, 1.646], [3.532, 9.243, 5.515], [1.982, 10.857, 7.085], [0.582, 0.263, 9.113], [7.415, 2.565, 8.332], [1.849, 5.442, 1.65], [11.316, 3.058, 4.838], [7.224, 10.847, 1.852], [2.913, 3.761, 6.003], [6.646, 6.895, 2.213], [8.674, 6.772, 4.025], [1.847, 7.636, 3.132], [0.85, 7.993, 11.281], [6.942, 1.766, 1.073], [7.595, 4.218, 3.858], [1.187, 1.316, 0.032], [8.654, 8.626, 2.182], [11.44, 10.252, 4.502], [0.097, 1.246, 6.716], [3.067, 8.486, 7.928], [1.899, 9.639, 1.518], [4.987, 0.797, 2.36], [1.043, 5.664, 6.788], [10.597, 4.889, 10.738], [11.135, 3.71, 7.403], [5.773, 6.29, 11.308], [4.835, 3.799, 4.149], [9.128, 3.21, 1.524], [2.258, 2.785, 3.663], [7.895, 7.259, 6.42], [9.178, 2.631, 6.329], [10.075, 5.658, 5.844], [6.559, 3.185, 6.018], [4.076, 1.484, 4.937], [0.055, 10.479, 11.329], [9.685, 0.672, 4.696], [5.93, 8.255, 4.799], [4.182, 6.357, 9.065], [6.04, 5.697, 5.434], [7.523, 0.708, 6.26], [5.206, 10.785, 4.375], [3.521, 5.062, 11.119], [7.932, 3.178, 10.778], [3.291, 7.488, 0.905], [8.078, 10.304, 4.268], [1.106, 8.589, 6.139], [0.025, 3.414, 2.34], [9.874, 10.919, 2.458], [9.383, 7.1, 10.524], [11.266, 6.129, 2.893], [3.458, 6.306, 6.47], [1.924, 5.424, 4.361], [10.129, 8.304, 5.652], [6.716, 4.358, 1.213], [2.811, 11.471, 3.153], [5.784, 4.294, 9.598], [8.344, 4.996, 9.049], [10.997, 10.35, 7.125], [10.567, 6.129, 8.372], [2.611, 10.349, 10.884], [10.34, 1.259, 10.771], [0.294, 0.987, 3.261], [4.142, 8.897, 2.942], [5.517, 7.61, 7.273], [7.28, 1.164, 3.672], [4.5, 5.469, 1.925]], "Si": [[6.624, 0.748, 2.244], [2.34, 5.295, 5.919], [8.216, 7.099, 2.493], [4.025, 7.193, 7.711], [11.289, 9.372, 5.856], [8.087, 0.296, 4.799], [11.089, 5.299, 7.12], [5.965, 5.763, 1.287], [4.712, 9.242, 4.425], [1.364, 9.486, 11.445], [6.303, 4.225, 4.786], [10.796, 2.546, 6.33], [0.658, 2.553, 3.526], [10.756, 11.476, 3.715], [2.441, 9.335, 6.691], [0.122, 0.406, 10.677], [2.819, 8.443, 2.144], [7.336, 3.777, 9.412], [7.649, 2.279, 6.761], [3.532, 2.995, 4.694], [9.644, 5.781, 9.68], [4.185, 0.348, 3.785], [0.532, 11.483, 7.561], [8.448, 10.145, 2.659], [9.205, 7.023, 5.532], [3.258, 5.855, 0.958], [1.279, 6.122, 3.063], [4.852, 5.483, 10.222], [6.339, 7.18, 5.959], [7.693, 3.161, 0.801]], "Y": [[9.664, 4.523, 3.281], [10.94, 2.979, 0.238], [10.817, 6.795, 0.487], [2.804, 0.159, 0.997]]}}, "run_times": ["melt and quench on the learned potential PET-MAD-S 1.6 (with VASP's single points, to correct its pressure), 6 runs (100 atoms): 4,689 to 6,181 s each on 4 vCPUs (AMD EPYC, Intel Xeon).", "r²SCAN+rVV10 relaxation in VASP, 6 runs (100 atoms): 278 to 622 s each on 16 vCPUs (AMD EPYC, Intel Xeon).", "r²SCAN response to a field in VASP, 4 runs (100 atoms): 1,241 to 2,283 s each on 16 vCPUs (AMD EPYC, Intel Xeon).", "r²SCAN+rVV10 force constants in VASP, 4 runs (100 atoms): 629 to 836 s each on 16 vCPUs (AMD EPYC, Intel Xeon).", "r²SCAN+rVV10 elastic constants in VASP, 5 runs (100 atoms): 908 to 1,884 s each on 16 vCPUs (AMD EPYC, Intel Xeon).", "HSE06 levels in VASP, 4 runs (100 atoms): 142 to 246 s each on 16 vCPUs (AMD EPYC).", "r²SCAN optical spectrum in VASP, 4 runs (100 atoms): 540 to 704 s each on 16 vCPUs (AMD EPYC).", "r²SCAN response to a field in VASP (again, by damped steps, as the Born charges had missed their sum rule), 2 runs (100 atoms): 1,736 to 3,358 s each on 16 vCPUs (AMD EPYC, Intel Xeon).", "r²SCAN+rVV10 elastic constants in VASP, with no result: 735 s on 16 vCPUs (Intel Xeon)."]}